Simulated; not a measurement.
{"formula": "CsNO3", "space_group": "P3_1", "property": "orbital make-up of the electronic states", "method": {"name": "r²SCAN, with Löwdin's projections of the states", "program": "our DFT code", "known_error": "In our tests on 61 crystals, our DFT code and VASP agreed within 0.05 eV on a centre and 1 point on a share nine times in ten, but another choice of orbitals often changes a share by 10 to 60% of itself, and typically moves a centre by 0.1 eV, or by 0.3 for an early metal's d and 0.7 for a metal's p."}, "notes": ["Our DFT code projects the states on free atoms' orbitals, made orthogonal by Löwdin's method, and our own script averages over energy, so counts and shares are approximate.", "A shell's centre is the mean energy of the middle 80% of its filled states, over all its element's atoms, and its marks are the means around their 10% and 90% points. Its count includes its share of the bonds, so a formally empty shell has one too.", "What a shell has below the lowest energy that is counted, as in the 2s bands of N, O and F, is left out, so its count can be short.", "Energies are from the valence-band top, and states are counted down to −12 eV, or −17 for Cs 5p. A shell may have gaps between its marks, so its centre is a mean and needn't be a level. Weight in a distant band can pull a mark far out, and the centre too.", "The shares of the highest filled and the lowest empty state are means over any states that are degenerate with them. Those within 0.3 eV can differ, since a flatter band nearby can outweigh that state.", "The rest of the states lies in shells that aren't named, such as most elements' outer s, or in no orbital, as between the atoms. Most metals' empty p shells aren't projected on, so their neighbours' counts and shares take in part of that weight.", "The empty d shell of Cs isn't projected on, so the other atoms' shares take in part of that weight.", "These states are calculated without spin–orbit coupling, which would split Cs 5p.", "The remaining notes are on the crystal's structure and ground state.", "The gap in r²SCAN is typically 20 to 30% too narrow, by our tests."], "values": {"filled_shells": {"Cs 5p": {"electrons_per_atom": 6.0, "centre_eV": -6.12, "lower_mark_eV": -6.8, "upper_mark_eV": -5.9}, "N 2p": {"electrons_per_atom": 1.8, "centre_eV": -7.66, "lower_mark_eV": -8.2, "upper_mark_eV": -6.7}, "O 2p": {"electrons_per_atom": 4.5, "centre_eV": -2.93, "lower_mark_eV": -8.1, "upper_mark_eV": -0.3}}, "shares_within_0.3_eV_of_the_valence_band_top_percent": {"O 2p": 99, "the rest": 1}, "shares_within_0.3_eV_of_the_conduction_band_bottom_percent": {"O 2p": 55, "N 2p": 38, "the rest": 7}, "shares_of_the_highest_filled_state_percent": {"O 2p": 99, "the rest": 1}, "shares_of_the_lowest_empty_state_percent": {"O 2p": 52, "N 2p": 38, "the rest": 10}}, "structure": {"cell": {"a": 10.881, "c": 7.709}, "sites": [["Cs", "3a", 0.0988, 0.2208, 0], ["Cs", "3a", 0.1099, 0.5548, 0.3496], ["Cs", "3a", 0.4455, 0.2296, 0.3709], ["N", "3a", 0.0963, 0.8981, 0.1346], ["N", "3a", 0.1358, 0.5978, 0.8249], ["N", "3a", 0.4673, 0.2269, 0.9029], ["O", "3a", 0.0132, 0.2347, 0.4285], ["O", "3a", 0.0687, 0.8173, 0.2617], ["O", "3a", 0.0761, 0.4678, 0.7979], ["O", "3a", 0.1018, 0.6475, 0.9511], ["O", "3a", 0.1099, 0.1059, 0.3773], ["O", "3a", 0.2326, 0.6825, 0.7237], ["O", "3a", 0.4221, 0.3088, 0.9417], ["O", "3a", 0.4228, 0.1488, 0.7724], ["O", "3a", 0.5601, 0.2232, -0.0025]], "relaxed_in": "r²SCAN", "starting_structure": "a calculated one from the Materials Project"}, "ground_state": {"method": "r²SCAN", "program": "our DFT code", "energy_above_hull_meV_per_atom": 0, "magnetic_order": "none"}, "notes_on_the_results": {"notes": ["The highest energy at which Cs 5p holds most of the states is −5.83 eV, and the next band begins 3.60 eV above that."]}, "run_times": {"this_property": ["Our DFT code, r²SCAN single point with density of states (45 atoms, 36 k-points, 288-point k-mesh for the density of states): 3.9 min on 16 vCPUs (AMD EPYC)."]}}